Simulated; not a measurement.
{"formula": "Ba2FeTeO6", "space_group": "I4/mmm", "property": "magnetocrystalline anisotropy and orbital moments", "method": {"name": "r²SCAN with spin–orbit coupling, by second variation with a local stand-in for r²SCAN's exchange–correlation kernel in the spins' response", "program": "dft", "known_error": "On insulators with first-row d³ or high-spin d⁵ ions in our tests, it missed the measured anisotropy by up to 0.35 meV per magnetic atom."}, "notes": ["The finest k-mesh has 1,960 points, with 154 empty bands and a smearing of 0.1 eV.", "In the calculated order, spins are opposed in all of the Fe–Fe pairs at 5.76 Å and in none at 5.87 Å. The real crystal's pattern can be another.", "An element's sites are numbered as they come in the structure.", "The remaining notes are on the crystal's structure and ground state.", "In our tests on oxides, the gap in r²SCAN with a U missed measured ones by 0.5 eV on average, and was about as often too wide as too narrow.", "r²SCAN+U can choose the wrong magnetic order, or give one to a crystal that really has none.", "With a U, an order of the d orbitals can distort a crystal far more than it really does."], "caution": "Some of these results are doubtful; see the notes after them.", "structure": {"cell": {"a": 5.874, "c": 7.984}, "sites": [["Ba", "4d", 0, 0.5, 0.25], ["Fe", "2a", 0, 0, 0], ["Te", "2b", 0, 0, 0.5], ["O", "4e", 0, 0, 0.2553], ["O", "8h", 0.2675, 0.2675, 0]], "relaxed_in": "r²SCAN+U (U = 2.5 eV on Fe)", "starting_structure": "a calculated one from the Open Quantum Materials Database"}, "values": {"anisotropy_constant_MJ_per_m3": null}, "ground_state": {"method": "r²SCAN+U", "program": "dft", "energy_above_hull_meV_per_atom": 16, "magnetic_order": "antiferromagnetic"}, "notes_on_the_results": {"notes": ["None of the figures below is given as a value, since r²SCAN loses the gap that the crystal has in its ground state.", "Spin–orbit coupling is added to the collinear state by second variation. In r²SCAN the spin moments within atomic spheres are Fe ±3.34, O1 ±0.03 μB. This calculation leaves out the U, so its moments and gap differ from the ground state's.", "The easy axis comes out as c. Spins at right angles to it, along a, cost 1.10 meV per magnetic atom more, so K = 1.28 MJ/m³.", "Orbital moments within atomic spheres, in second variation, with the spins along c and then along a, and positive where parallel to the atom's spin: Fe 0.069 and 0.036 μB.", "The remaining notes are on the crystal's structure and ground state.", "The crystal's relaxation began in space group Fm-3m with 10 atoms in the primitive cell, and didn't keep that symmetry."]}, "run_times": {"this_property": ["r²SCAN single point with force-theorem magnetic anisotropy (20 atoms, 32 k-points, spin-polarised): 55 s on 4 vCPUs (AMD EPYC).", "r²SCAN single point with force-theorem magnetic anisotropy, 2 runs (20 atoms, 245 k-points, spin-polarised): 51 s and 3.4 min (1,960-point k-mesh for the non-self-consistent bands) on 16 vCPUs (AMD EPYC).", "pymatgen, Ewald sums of magnetic dipoles: 2 s on 4 vCPUs (AMD EPYC).", "Together these used 71 vCPU-minutes."]}}